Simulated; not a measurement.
{"step": "CH3C(O)CHCCH* → CH3CCHCCH* + O*", "face": "Mo(321)", "about": "Part of a network of reactions for the thermal atomic layer deposition of Mo on itself. The slab was cut from the crystal at rev-vdW-DF2's lattice (a = 3.149 Å), and is 8.2 Å thick, with its lowest 45% of atoms held. It has narrow (110) terraces, between close-packed steps. In rev-vdW-DF2's tests of this slab with Cl, CO and an adatom, a finer k-mesh than the energies' moved an energy of adsorption by up to 0.02 eV (0.9%), a wider cell (where the site was the same) by 0.010 eV (0.5%), and more held layers by 0.007 eV (0.4%), where the percentages are of those energies' mean size.", "method": "Plane-wave PAW DFT in our DFT code. rev-vdW-DF2 made the structures and vibrations, from starts that learned potentials proposed, and r²SCAN+rVV10, optB88-vdW and RPBE are single points on those structures. optB88-vdW is close kin to rev-vdW-DF2, so their agreement shows little, and RPBE has no dispersion, so it binds large fragments too weakly. A star marks what is adsorbed. Each fragment is alone in its cell on a clean face, where a film that grows is crowded and rough. Energies are electronic, with no zero-point energy unless they say so. The slab is Mo66, with its lowest 30 atoms held, in a cell of 1.11 nm² by 25 Å, with a dipole correction. Its k-mesh is 2×2 shifted for structures and 3×3 for energies, which are extrapolated from a Gaussian smearing of 0.2 eV. Each energy had a search for lower electronic states. rev-vdW-DF2's also tested for a magnet, and the other methods have spin only where it found one. Wavenumbers are with the slab held still, so by the reduced mass the stretch of a bond to one of its atoms is too low, by up to about half where that atom is much the lighter. Reactants and products are each at their lowest found, and apart, from runs that aren't among those timed here. Atoms count as bonded within 1.22 times the sum of their covalent radii plus 0.1 Å, and hollows of different stacking aren't told apart.", "search": "The learned potential PET-MAD began 18 scans and 40 guesses with the bonds half made, and refined the lowest, which it also tried at 24 other places. Another learned potential climbed from 32 copies of the lowest tops. DFT tried 4 of the lowest paths, and a lower one may exist. Moves between sites and conformers are taken to be faster than the step. One calculator jumped between all these structures, which is the likely cause of any warning on its trajectory's energy.", "known_errors": ["Against 15 barriers of small molecules on Ru, Rh, Ir and NiAl, derived from measurements (three are those of functionals that match molecular beams, one of them RPBE), the mean absolute error was 0.41 eV (46% of the mean size) in rev-vdW-DF2, 0.50 (55%) in r²SCAN+rVV10, 0.35 (39%) in optB88-vdW and 0.16 (18%) in RPBE. On average rev-vdW-DF2 put the 7 from the gas 0.56 eV (77%) too low, the 5 splittings on the surface 0.29 eV (31%) too low and the 3 recombinations 0.28 eV (22%) too high. In rev-vdW-DF2, 29 differences between them of over 0.2 eV (0.87 on average) were 58% off, and 86% had the right sign. So rev-vdW-DF2 missed our pass mark (0.2 eV and 25%, with differences under 50% off and 85% right in sign). RPBE met it. Trends between faces are barely tested. No measured case had a halogen, a precursor or a large ligand, or was on Mo or a silicide.", "A random 162 steps were searched again on PET-MAD alone, about three times as hard and from another seed. In rev-vdW-DF2 its top was over 0.1 eV lower (about 14% of a typical barrier) in 24, and that much higher in 11. Only 10 of the lower ones were converged saddles that lead to the products, and those were at most 0.5 eV lower.", "As a test of the program alone, VASP made r²SCAN+rVV10 single points on the same structures for 1099 steps of smaller fragments without spin. Its barriers differed from our DFT code's by a mean 0.004 eV (0.6% of their mean size), and by at most 0.03."], "outcome": "The top is a saddle that was converged on DFT's forces, with a negative curvature along its mode. DFT relaxations from its two sides gave the structures before and after it. Those could stop at 0.05 eV/Å, so either may be a shelf and no true minimum.", "top_above_the_reactants_eV": {"rev-vdW-DF2": 0.25, "r²SCAN+rVV10": 0.3, "optB88-vdW": 0.4, "RPBE": 1.04, "range": "0.79 eV, 159% of their mean size (0.15 eV without RPBE)"}, "reaction_energy_eV": {"rev-vdW-DF2": -1.49, "r²SCAN+rVV10": -1.56, "optB88-vdW": -1.4, "RPBE": -1.11, "range": "0.45 eV, 32% of their mean size (0.16 eV without RPBE)", "signs": "agree"}, "rates": {"about": "By transition-state theory, at kT/h over the highest in free energy of the top and the two sides, with no tunnelling, diffusion or count of equivalent paths. Where two fragments meet, a constant is per site, and is to be multiplied by both coverages. The adsorbate's atoms vibrate harmonically on a rigid slab, with imaginary modes and those under 50 cm⁻¹ raised to that, which understates the entropy of what is loosely bound.", "°C": [200, 300, 400], "forward": {"rev-vdW-DF2_zero_point_change_to_the_top_eV": -0.12, "rev-vdW-DF2_prefactor_over_the_top_at_300_°C_per_s": "2.7e+12", "log10_rate_constant_per_s": {"rev-vdW-DF2": [11.0, 11.3, 11.5], "r²SCAN+rVV10": [10.4, 10.8, 11.1], "optB88-vdW": [9.4, 10.0, 10.4], "RPBE": [2.6, 4.3, 5.6], "range": [8.4, 7.0, 5.9], "range_without_RPBE": [1.6, 1.3, 1.1]}}, "backward": {"rev-vdW-DF2_zero_point_change_to_the_top_eV": -0.03, "rev-vdW-DF2_prefactor_over_the_top_at_300_°C_per_s": "3.1e+12", "log10_rate_constant_per_s": {"rev-vdW-DF2": [-5.7, -2.5, -0.3], "r²SCAN+rVV10": [-7.0, -3.6, -1.2], "optB88-vdW": [-6.4, -3.1, -0.8], "RPBE": [-10.1, -6.1, -3.4], "range": [4.4, 3.6, 3.1], "range_without_RPBE": [1.3, 1.1, 0.9]}}}, "in_rev-vdW-DF2": {"apart": {"CH3C(O)CHCCH*": "C to 3 Mo (×2); O to 2 Mo", "CH3CCHCCH*": "C to 3 Mo; C to 4 Mo; C to 1 Mo; C to 2 Mo", "O*": "O to 3 Mo"}, "along_the_path": {"before": {"eV_against_the_top_on_the_structures_mesh": -0.1, "parting_C6–O11_Å": 1.46, "bonded": "C to 3 Mo (×2); C to 1 Mo (×2); O to 3 Mo"}, "top": {"eV_against_the_top_on_the_structures_mesh": 0.0, "parting_C6–O11_Å": 1.7, "bonded": "C to 3 Mo (×3); C to 1 Mo; O to 3 Mo"}, "after": {"eV_against_the_top_on_the_structures_mesh": -0.68, "parting_C6–O11_Å": 2.51, "bonded": "C to 3 Mo (×3); C to 1 Mo (×2); O to 3 Mo"}}, "at_the_top": {"bonds_to_the_slab_Å": {"C1–Mo(s)": [2.26, 2.32, 2.34], "C3–Mo(s)": [2.15, 2.38, 2.57], "C4–Mo(s)": [2.25], "C6–Mo(s)": [2.38, 2.53, 2.59], "O11–Mo(s)": [2.09, 2.09, 2.24]}, "own_bonds_Å": {"C1–C3": 1.46, "C3–C4": 1.44, "C4–C6": 1.46, "C6–C7": 1.51, "C6–O11": 1.7}, "bader_charge_e": -2.35, "bader_charges_e": {"C1": -0.62, "C3": -0.52, "C4": -0.16, "C6": -0.15, "C7": 0.0, "O11": -1.02}, "work_function_eV": {"clean": 4.45, "with_it": 4.01}, "d_band_centre_of_the_bonded_atoms_when_clean_eV": -0.2, "largest_move_of_a_slab_atom_Å": 0.19, "wavenumbers_cm-1": "417i 124 191 197 233 255 274 343 376 396 420 464 523 540 566 638 759 912 943 978 1021 1056 1147 1202 1304 1342 1359 1458 2646 2904 2936 2994 3003", "structure_Å": "C1 0.00 0.00 0.60; H2 0.46 -0.20 1.59; C3 -0.96 1.09 0.42; C4 -1.32 2.21 1.26; H5 -0.86 2.35 2.25; C6 -2.44 3.05 0.87; C7 -2.92 4.07 1.88; H8 -2.13 4.29 2.61; H9 -3.83 3.70 2.39; H10 -3.24 5.07 1.46; O11 -3.74 1.99 0.67; Mo(s) 0.52 -1.05 -1.40; Mo(s) 1.37 1.29 -0.65; Mo(s) -1.48 -1.73 0.05; Mo(s) -1.53 0.79 -1.62; Mo(s) -0.59 3.20 -0.62; Mo(s) -3.53 2.70 -1.44; Mo(s) -2.55 5.07 -0.65; Mo(s) -5.73 1.94 0.01; Mo(s) -3.44 0.04 -0.01"}}, "run_times": ["a search for a fragment's poses with the learned potential PET-MAD (77 atoms): 434 s on 16 vCPUs (AMD EPYC).", "a search for a step's saddles with the learned potential PET-MAD (77 atoms): 1,445 s on 16 vCPUs (Intel Xeon).", "rev-vdW-DF2 search for a saddle and its ends in our DFT code, with the learned potential PET-MAD choosing the steps, 2 runs (77 atoms): 522 to 1,095 s each on 16 vCPUs (AMD EPYC, Intel Xeon).", "rev-vdW-DF2 relaxation of a slab in our DFT code (66 atoms): 29 s on 16 vCPUs (AMD EPYC).", "rev-vdW-DF2 single point on a slab in our DFT code, with a search for lower electronic states, 3 runs (66 to 77 atoms): 16 to 637 s each on 16 vCPUs (AMD EPYC, Intel Xeon).", "r²SCAN+rVV10 single point on a slab in our DFT code, with a search for lower electronic states, 2 runs (66 to 77 atoms): 117 to 496 s each on 16 vCPUs (AMD EPYC, Intel Xeon).", "optB88-vdW single point on a slab in our DFT code, with a search for lower electronic states, 2 runs (66 to 77 atoms): 36 to 120 s each on 16 vCPUs (AMD EPYC, Intel Xeon).", "RPBE single point on a slab in our DFT code, with a search for lower electronic states, 2 runs (66 to 77 atoms): 34 to 49 s each on 16 vCPUs (AMD EPYC).", "searches for saddles and their ends with a learned potential, and not DFT (77 atoms): 23 s on one shared H100.", "rev-vdW-DF2 force constants of an adsorbate by finite differences in our DFT code, 2 runs (77 atoms): 631 to 853 s each on 16 vCPUs (AMD EPYC, Intel Xeon)."]}